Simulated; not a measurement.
{"formula": "RbLaZnSe3", "space_group": "Cmcm", "property": "Bader charges", "method": {"name": "r²SCAN+rVV10, with Bader's analysis of the density", "program": "our DFT code", "known_error": "In our tests on over 100 crystals, our DFT code's and VASP's mean charges of an element differed by 0.01 e in the median, and by about 0.3 e at most, in perchlorates, where our DFT code's match a calculation with all the electrons."}, "notes": ["A Bader charge is not an oxidation state: in a salt it's usually smaller, and in an alloy it also counts how the atoms share the space.", "Our own script averages the atoms' charges, and gives any maximum of the density on a bond between two like atoms of a non-metal or metalloid to those atoms.", "The remaining notes are on the crystal's structure and ground state.", "The gap in r²SCAN+rVV10 is typically 20 to 30% too narrow, by our tests."], "values": {"mean_charges_e": {"Rb": 0.82, "La": 1.85, "Zn": 0.71, "Se": -1.13}, "mean_basin_volumes_Å3": {"Rb": 28.7, "La": 21.6, "Zn": 15.0, "Se": 39.0}}, "structure": {"cell": {"a": 4.295, "b": 14.832, "c": 11.448}, "sites": [["Rb", "4c", 0, 0.2574, 0.25], ["La", "4a", 0, 0, 0], ["Zn", "4c", 0, 0.5405, 0.25], ["Se", "4c", 0, 0.9403, 0.25], ["Se", "8f", 0, 0.3708, 0.5719]], "relaxed_in": "r²SCAN+rVV10", "starting_structure": "a calculated one from the Alexandria database"}, "ground_state": {"method": "r²SCAN+rVV10", "program": "our DFT code", "energy_above_hull_meV_per_atom": 15, "magnetic_order": "none"}, "run_times": {"this_property": ["Our DFT code, r²SCAN+rVV10 single point with Bader charges (12 atoms, 120 k-points): 59 s on 4 vCPUs (Intel Xeon)."]}}